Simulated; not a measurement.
{"formula": "Hf2NiN", "space_group": "Cmcm", "property": "optical response and colour of a metal", "method": {"name": "r²SCAN", "program": "dft", "known_error": "In our tests on 21 metals, its reflectance near 633 nm missed the measured one by 4 percentage points in the median, but by 19 to 28 in copper, TiN and AuAl₂, and in an earlier test by 38 in VN."}, "notes": ["The spectrum is that of independent particles, without local fields or spin–orbit coupling. The free electrons' damping isn't calculated, but taken as 0.1 eV. The transitions between bands are smeared by 0.1 eV, and their lifetimes, which would smooth peaks and dips, are left out.", "A reflectance is a flat surface's at normal incidence, and the colour is that of its mirror reflection in daylight. They and ε are means over polarisations. The film is free-standing and has that mean ε, and the sunlight is AM1.5G. The sphere is far smaller than the wavelength, and a value for a range is a mean over photon energy. The dip is the lowest clear local minimum from 390 to 750 nm, and its place is only rough.", "The lowest plasmon is taken as the first energy at which ε₁ rises through zero with an ε₂ under 2, or under 5 if that zero is sharp. The strongest peak of energy loss can lie far higher. Over 8 eV ε₁ often grazes zero, so the plasmon can be many eV wide, and another zero could have counted. Its energy hasn't been tested against measurement."], "structure": {"cell": {"a": 3.314, "b": 19.733, "c": 3.39}, "sites": [["Hf", "4c", 0, 0.0831, 0.25], ["Hf", "4c", 0, 0.3052, 0.25], ["Ni", "4c", 0, 0.4573, 0.25], ["N", "4c", 0, 0.1949, 0.25]], "relaxed_in": "r²SCAN", "starting_structure": "a calculated one from the Alexandria database"}, "values": {"unscreened_plasma_energy_of_free_electrons_eV": 4.66, "least_unscreened_plasma_energy_over_polarisations_eV": 2.18, "polarisation_of_plasmon_and_onset": "along a", "lowest_plasmon_eV": 17.47, "interband_onset_eV": null, "reflectance_percent": {"450 nm": 53, "550 nm": 49, "633 nm": 54, "650 nm": 55}, "permittivity_at_633_nm": {"ε1": -0.5, "ε2": 17}, "dip_in_reflectance": {"wavelength_nm": 530, "reflectance_percent": 48}, "interband_ε2": {"0.5 eV": 68, "0.75 eV": 39, "1 eV": 26, "1.25 eV": 22, "1.5 eV": 17, "2 eV": 17, "3 eV": 10, "5 eV": 6.1}, "plasmonic_quality_−ε1/ε2_at_633_nm": 0.03, "colour_CIELAB": {"L*": 77, "a*": 4, "b*": -1, "C*": 4}, "sunlight_absorbed_by_an_opaque_piece_percent": 41, "daylight_through_a_10_nm_film_percent": 28, "width_of_hyperbolic_range_eV": 0.0, "absorption_of_a_small_sphere_in_water_um2_per_um3": {"400 to 700 nm": 19, "700 to 1350 nm": 5.6}, "mean_interband_ε2_from_800_to_2500_nm": 31}, "ground_state": {"method": "r²SCAN", "program": "dft", "energy_above_hull_meV_per_atom": 74, "magnetic_order": "none"}, "notes_on_the_results": {"notes": ["The free electrons' plasma energy is 4.66 eV (5.8 along a, 2.2 along b and 5.2 along c). The plasmon is given for light polarised along a, where the crystal conducts best. That polarisation's ε₁ first rises through zero at 3.34 eV, but with an ε₂ of 7.7 that is too damped to count as a plasmon. The lowest zero that is sharp, or has little loss, is the plasmon at 17.47 eV.", "Up to 8 eV, the mean ε₂ of the transitions between bands has a local peak of 8.1 at 6.4 eV. For light polarised along a, the ε₂ of the transitions between bands is already over 1 at 0.3 eV, the lowest energy that is looked at, so no onset is given. A clear window, in which it stays under 1 just above the plasmon, is looked for only where the plasmon lies under 5 eV.", "At 633 nm, by axis, ε is −6.7 + 15i along a, 7.9 + 23i along b and −2.7 + 13i along c. Depending on the polarisation, it reflects 60% along a, 52% along b and 51% along c, a contrast of 8 points by the unrounded values.", "The absorption of a small sphere of it in water has no strong, clear peak between 0.5 and 5 eV, but rises to 50 μm² per μm³ by 5 eV. The sphere's plasmon needs ε₁ near −3.5 and a small ε₂.", "From 0.3 eV, the lowest energy that is looked at, to 2.69 eV, ε₁ is negative for one polarisation and positive for another, and that is the widest of several such stretches. But to count as hyperbolic it has to be larger in size than ε₂ in both, and no such range is 0.05 eV wide. Within that stretch it comes nearest at 0.92 eV, where ε is −40 + 33i along a, 17 + 26i along b and −41 + 33i along c."]}, "run_times": {"this_property": ["r²SCAN single point with independent-particle optics (8 atoms, 640 k-points, 320-point k-mesh for the optics, 143 bands, k·p interpolation between the k-points): 2.8 min on 4 vCPUs (Intel Xeon)."]}}